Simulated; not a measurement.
{"series": "A free film of tetragonal (P4₂/nmc) HfO2 with (101) faces, 6 layers of cations thick, at its crystal's own lattice, with both faces ended alike, doped with 1 × (2 Al for Hf and 1 O vacancy) in the cell", "what_changes": "the ending", "about": "These values are gathered from the members' own records, and the series may have further members that aren't given here. A pair of members is compared in the methods that have both. The methods disagree on it if two put it in opposite orders, each by more than any stated margin, and it's otherwise too close to tell if one is within that margin. Signs are counted likewise. A percentage is null where the mean size is within the margin. Agreement between methods doesn't show that they're right.", "quantities": [{"quantity": "the segregation energy from the middle to the top layer, in eV for each atom of the first-named dopant", "methods_and_checks": ["Single points, in VASP unless another code is named, on r²SCAN+rVV10 structures that the learned potential PET-MAD searched, at 0 K with static nuclei. One-shot HSE06 is HSE06's energy and levels on r²SCAN+rVV10's orbitals, without self-consistency. Each member is in the lowest form that was found to keep its phase and its dopants' depth, and their sites in those needn't be alike. r²SCAN+rVV10's segregation energies, against 4 estimated from annealed surfaces (Y in ZrO2 and Al2O3, Ca in MgO and Mg in Al2O3): 143% off on average (our mark is 50%), and 3 are too large in size; 4 of 4 have the right sign. This missed our marks. Their trends across dopants, and the solution energies, are unchecked. A search with twice the effort, from another seed, found a lower form, by over 0.05 eV a cell, in 3 of 35 of the dopants' depths that keep their phase. The largest gain was 1.05 eV a cell, or 70% of their mean solution energy."], "members": [{"member": "bare", "note": "Its record lists doubts.", "r²SCAN+rVV10": -0.684, "r²SCAN": -0.69, "PBEsol": -0.568, "LDA": -0.508, "one-shot HSE06": -0.715}, {"member": "2 × (H2O taken up) on each face", "note": "The film leaves its phase with the dopants in the second layer, so no value here counts from that. The undoped film may have such a lower form too, whether or not its own record has found one, so this doesn't show that the dopants cause it.", "r²SCAN+rVV10": -0.428, "r²SCAN": -0.517, "PBEsol": -0.288, "LDA": -0.066, "one-shot HSE06": -0.561}], "agreement": {"margin": 0.03, "all methods": {"on_each_member's_sign": {"agree": 2, "disagree": 0}, "on_each_pair's_order": {"agree": 1, "disagree": 0}}, "r²SCAN against r²SCAN+rVV10": {"on_each_member's_sign": {"agree": 2, "disagree": 0}, "on_each_pair's_order": {"agree": 1, "disagree": 0}, "mean_difference": -0.0475, "mean_absolute_difference_as_percent_of_the_mean_size": 8.5, "mean_absolute_difference_in_changes_between_members_as_percent_of_their_mean_size": 32.4}, "PBEsol against r²SCAN+rVV10": {"on_each_member's_sign": {"agree": 2, "disagree": 0}, "on_each_pair's_order": {"agree": 1, "disagree": 0}, "mean_difference": 0.128, "mean_absolute_difference_as_percent_of_the_mean_size": 23.0, "mean_absolute_difference_in_changes_between_members_as_percent_of_their_mean_size": 9.4}, "LDA against r²SCAN+rVV10": {"on_each_member's_sign": {"agree": 2, "disagree": 0}, "on_each_pair's_order": {"agree": 1, "disagree": 0}, "mean_difference": 0.269, "mean_absolute_difference_as_percent_of_the_mean_size": 48.4, "mean_absolute_difference_in_changes_between_members_as_percent_of_their_mean_size": 72.7}, "one-shot HSE06 against r²SCAN+rVV10": {"on_each_member's_sign": {"agree": 2, "disagree": 0}, "on_each_pair's_order": {"agree": 1, "disagree": 0}, "mean_difference": -0.082, "mean_absolute_difference_as_percent_of_the_mean_size": 14.7, "mean_absolute_difference_in_changes_between_members_as_percent_of_their_mean_size": 39.8}}}, {"quantity": "the solution energy in the middle, against the dopants' and the host's own compounds, in eV for each atom of the first-named dopant", "methods_and_checks": ["Single points, in VASP unless another code is named, on r²SCAN+rVV10 structures that the learned potential PET-MAD searched, at 0 K with static nuclei. One-shot HSE06 is HSE06's energy and levels on r²SCAN+rVV10's orbitals, without self-consistency. Each member is in the lowest form that was found to keep its phase and its dopants' depth, and their sites in those needn't be alike. r²SCAN+rVV10's segregation energies, against 4 estimated from annealed surfaces (Y in ZrO2 and Al2O3, Ca in MgO and Mg in Al2O3): 143% off on average (our mark is 50%), and 3 are too large in size; 4 of 4 have the right sign. This missed our marks. Their trends across dopants, and the solution energies, are unchecked. A search with twice the effort, from another seed, found a lower form, by over 0.05 eV a cell, in 3 of 35 of the dopants' depths that keep their phase. The largest gain was 1.05 eV a cell, or 70% of their mean solution energy."], "members": [{"member": "bare", "note": "Its record lists doubts.", "r²SCAN+rVV10": 1.191, "r²SCAN": 1.099, "PBEsol": 1.045, "LDA": 1.155, "one-shot HSE06": 1.06}, {"member": "2 × (H2O taken up) on each face", "note": "The film leaves its phase with the dopants in the second layer, so no value here counts from that. The undoped film may have such a lower form too, whether or not its own record has found one, so this doesn't show that the dopants cause it.", "r²SCAN+rVV10": 0.633, "r²SCAN": 0.585, "PBEsol": 0.557, "LDA": 0.607, "one-shot HSE06": 0.567}], "agreement": {"margin": 0.03, "all methods": {"on_each_member's_sign": {"agree": 2, "disagree": 0}, "on_each_pair's_order": {"agree": 1, "disagree": 0}}, "r²SCAN against r²SCAN+rVV10": {"on_each_member's_sign": {"agree": 2, "disagree": 0}, "on_each_pair's_order": {"agree": 1, "disagree": 0}, "mean_difference": -0.07, "mean_absolute_difference_as_percent_of_the_mean_size": 7.7, "mean_absolute_difference_in_changes_between_members_as_percent_of_their_mean_size": 7.9}, "PBEsol against r²SCAN+rVV10": {"on_each_member's_sign": {"agree": 2, "disagree": 0}, "on_each_pair's_order": {"agree": 1, "disagree": 0}, "mean_difference": -0.111, "mean_absolute_difference_as_percent_of_the_mean_size": 12.2, "mean_absolute_difference_in_changes_between_members_as_percent_of_their_mean_size": 12.5}, "LDA against r²SCAN+rVV10": {"on_each_member's_sign": {"agree": 2, "disagree": 0}, "on_each_pair's_order": {"agree": 1, "disagree": 0}, "mean_difference": -0.031, "mean_absolute_difference_as_percent_of_the_mean_size": 3.4, "mean_absolute_difference_in_changes_between_members_as_percent_of_their_mean_size": 1.8}, "one-shot HSE06 against r²SCAN+rVV10": {"on_each_member's_sign": {"agree": 2, "disagree": 0}, "on_each_pair's_order": {"agree": 1, "disagree": 0}, "mean_difference": -0.0985, "mean_absolute_difference_as_percent_of_the_mean_size": 10.8, "mean_absolute_difference_in_changes_between_members_as_percent_of_their_mean_size": 11.6}}}, {"quantity": "the solution energy in the top layer, against the dopants' and the host's own compounds, in eV for each atom of the first-named dopant", "methods_and_checks": ["Single points, in VASP unless another code is named, on r²SCAN+rVV10 structures that the learned potential PET-MAD searched, at 0 K with static nuclei. One-shot HSE06 is HSE06's energy and levels on r²SCAN+rVV10's orbitals, without self-consistency. Each member is in the lowest form that was found to keep its phase and its dopants' depth, and their sites in those needn't be alike. r²SCAN+rVV10's segregation energies, against 4 estimated from annealed surfaces (Y in ZrO2 and Al2O3, Ca in MgO and Mg in Al2O3): 143% off on average (our mark is 50%), and 3 are too large in size; 4 of 4 have the right sign. This missed our marks. Their trends across dopants, and the solution energies, are unchecked. A search with twice the effort, from another seed, found a lower form, by over 0.05 eV a cell, in 3 of 35 of the dopants' depths that keep their phase. The largest gain was 1.05 eV a cell, or 70% of their mean solution energy."], "members": [{"member": "bare", "note": "Its record lists doubts.", "r²SCAN+rVV10": 0.507, "r²SCAN": 0.41, "PBEsol": 0.477, "LDA": 0.648, "one-shot HSE06": 0.345}, {"member": "2 × (H2O taken up) on each face", "note": "The film leaves its phase with the dopants in the second layer, so no value here counts from that. The undoped film may have such a lower form too, whether or not its own record has found one, so this doesn't show that the dopants cause it.", "r²SCAN+rVV10": 0.205, "r²SCAN": 0.068, "PBEsol": 0.269, "LDA": 0.541, "one-shot HSE06": 0.005}], "agreement": {"margin": 0.03, "all methods": {"on_each_member's_sign": {"agree": 1, "disagree": 0, "too_close_to_tell": 1}, "on_each_pair's_order": {"agree": 1, "disagree": 0}}, "r²SCAN against r²SCAN+rVV10": {"on_each_member's_sign": {"agree": 2, "disagree": 0}, "on_each_pair's_order": {"agree": 1, "disagree": 0}, "mean_difference": -0.117, "mean_absolute_difference_as_percent_of_the_mean_size": 32.9, "mean_absolute_difference_in_changes_between_members_as_percent_of_their_mean_size": 13.2}, "PBEsol against r²SCAN+rVV10": {"on_each_member's_sign": {"agree": 2, "disagree": 0}, "on_each_pair's_order": {"agree": 1, "disagree": 0}, "mean_difference": 0.017, "mean_absolute_difference_as_percent_of_the_mean_size": 13.2, "mean_absolute_difference_in_changes_between_members_as_percent_of_their_mean_size": 31.1}, "LDA against r²SCAN+rVV10": {"on_each_member's_sign": {"agree": 2, "disagree": 0}, "on_each_pair's_order": {"agree": 1, "disagree": 0}, "mean_difference": 0.239, "mean_absolute_difference_as_percent_of_the_mean_size": 67.0, "mean_absolute_difference_in_changes_between_members_as_percent_of_their_mean_size": 64.6}, "one-shot HSE06 against r²SCAN+rVV10": {"on_each_member's_sign": {"agree": 1, "disagree": 0, "too_close_to_tell": 1}, "on_each_pair's_order": {"agree": 1, "disagree": 0}, "mean_difference": -0.181, "mean_absolute_difference_as_percent_of_the_mean_size": 50.8, "mean_absolute_difference_in_changes_between_members_as_percent_of_their_mean_size": 12.6}}}, {"quantity": "the change in the top's vacuum level over the bottom's, with the dopants in the top layer, in eV", "methods_and_checks": [{"for": ["bare"], "about": "Single points, in VASP unless another code is named, on r²SCAN+rVV10 structures that the learned potential PET-MAD searched, at 0 K with static nuclei. One-shot HSE06 is HSE06's energy and levels on r²SCAN+rVV10's orbitals, without self-consistency. Each member is in the lowest form that was found to keep its phase and its dopants' depth, and their sites in those needn't be alike. It hasn't been checked against measurements. A search with twice the effort, from another seed, found a lower form, by over 0.05 eV a cell, in 3 of 35 of the dopants' depths that keep their phase. The largest gain was 1.05 eV a cell, or 70% of their mean solution energy. A doped film often has several nearly tied forms, and which is lowest can change the vacuum's step by 1 eV, or as much as its whole size."}, {"for": ["2 × (H2O taken up) on each face"], "about": "Single points, in VASP unless another code is named, on r²SCAN+rVV10 structures that the learned potential PET-MAD searched, at 0 K with static nuclei. One-shot HSE06 is HSE06's energy and levels on r²SCAN+rVV10's orbitals, without self-consistency. Each member is in the lowest form that was found to keep its phase and its dopants' depth, and their sites in those needn't be alike. It hasn't been checked against measurements. A search with twice the effort, from another seed, found a lower form, by over 0.05 eV a cell, in 3 of 35 of the dopants' depths that keep their phase. The largest gain was 1.05 eV a cell, or 70% of their mean solution energy. With hydrogen on the faces, the levels depend on which of several nearly tied arrangements is lowest. In 33 of our first 94 watered films with several forms, those within 0.1 eV of each other differed by over 0.5 eV in the vacuum's step, and by up to 1.9 eV, or 30% of an ionisation energy. A doped film often has several nearly tied forms, and which is lowest can change the vacuum's step by 1 eV, or as much as its whole size."}], "members": [{"member": "bare", "note": "Its record lists doubts.", "r²SCAN+rVV10": 0.13, "r²SCAN": 0.14, "PBEsol": 0.11, "LDA": 0.1}, {"member": "2 × (H2O taken up) on each face", "note": "The film leaves its phase with the dopants in the second layer, so no value here counts from that. The undoped film may have such a lower form too, whether or not its own record has found one, so this doesn't show that the dopants cause it.", "r²SCAN+rVV10": -1.49, "r²SCAN": -1.49, "PBEsol": -1.36, "LDA": -1.37}], "agreement": {"margin": 0.05, "all methods": {"on_each_member's_sign": {"agree": 2, "disagree": 0}, "on_each_pair's_order": {"agree": 1, "disagree": 0}}, "r²SCAN against r²SCAN+rVV10": {"on_each_member's_sign": {"agree": 2, "disagree": 0}, "on_each_pair's_order": {"agree": 1, "disagree": 0}, "mean_difference": 0.005, "mean_absolute_difference_as_percent_of_the_mean_size": 0.6, "mean_absolute_difference_in_changes_between_members_as_percent_of_their_mean_size": 0.6}, "PBEsol against r²SCAN+rVV10": {"on_each_member's_sign": {"agree": 2, "disagree": 0}, "on_each_pair's_order": {"agree": 1, "disagree": 0}, "mean_difference": 0.055, "mean_absolute_difference_as_percent_of_the_mean_size": 9.3, "mean_absolute_difference_in_changes_between_members_as_percent_of_their_mean_size": 9.3}, "LDA against r²SCAN+rVV10": {"on_each_member's_sign": {"agree": 2, "disagree": 0}, "on_each_pair's_order": {"agree": 1, "disagree": 0}, "mean_difference": 0.045, "mean_absolute_difference_as_percent_of_the_mean_size": 9.3, "mean_absolute_difference_in_changes_between_members_as_percent_of_their_mean_size": 9.3}}}]}